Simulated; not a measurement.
{"formula": "MnTe2O5", "space_group": "Pbcn", "property": "magnetic ground state among collinear orders", "method": {"name": "r²SCAN+U (U = 1.7 eV on Mn)", "program": "dft", "known_error": "On oxides and halides with a U in our tests, it told rightly whether a magnet has a net moment or is an antiferromagnet in 158 of 184, missed measured ordered moments by 0.3 μB on average, and gave an order to 10 of 11 that really have none. Its competing phases and elements may have used one too. Put on one zero, their energies agreed within 0.13 meV per atom in nine of ten, but about one magnetic run in fifty ended in another state."}, "notes": ["The moments are spins alone, and a site's is that within a sphere whose radius is about 0.4 of its atom's shortest bond.", "A label such as O2 counts that element's sites, in the structure's order.", "The values with spin–orbit coupling rest on a further run, with no atom moved and the spins started along c. All the others leave it out.", "A real form can lie above another if it is made at high pressure or temperature. DFT can also misrank two forms, as r²SCAN puts rutile above anatase, and hcp Co above bcc.", "In our tests on oxides of divalent Mn or Ni, the gap in r²SCAN with a U was mostly too narrow, by up to 1.8 eV."], "caution": "Some of these results are doubtful; see the notes after them.", "values": {"magnetic_order": "antiferromagnetic", "kind_of_order_is_decided_in_this_method": true, "net_moment_μB_per_formula_unit": 0.0, "site_moments_μB": {"Mn": [4.25, -4.25], "O2": [0.03, -0.03]}, "with_spin_orbit": {"sizes_of_spin_moments_μB": {"Mn": 4.25}}, "without_it_on_the_same_k_points": {"sizes_of_spin_moments_μB": {"Mn": 4.25}}, "list_of_orders": [{"order": "the ground state's order (spins opposed in none of the Mn–Mn pairs at 3.33 Å, all at 6.39 Å and all at 6.60 Å)", "energy_meV_per_magnetic_atom": -2.0}, {"order": "spins opposed in half of the Mn–Mn pairs at 3.33 Å, half at 6.39 Å and all at 6.60 Å", "energy_meV_per_magnetic_atom": -1.7}, {"order": "spins opposed in none of the Mn–Mn pairs at 3.33 Å, half at 6.39 Å and half at 6.60 Å", "energy_meV_per_magnetic_atom": -1.6}, {"order": "spins opposed in half of the Mn–Mn pairs at 3.33 Å, half at 6.39 Å and half at 6.60 Å", "energy_meV_per_magnetic_atom": -1.2}, {"order": "spins opposed in all of the Mn–Mn pairs at 3.33 Å, none at 6.39 Å and all at 6.60 Å", "energy_meV_per_magnetic_atom": -1.0}, {"order": "parallel spins", "energy_meV_per_magnetic_atom": 0}]}, "structure": {"cell": {"a": 7.362, "b": 10.95, "c": 6.164}, "sites": [["Mn", "4c", 0, 0.0572, 0.25], ["Te", "8d", 0.1316, 0.3445, 0.0163], ["O", "4c", 0, 0.4347, 0.25], ["O", "8d", 0.1554, 0.0656, 0.5488], ["O", "8d", 0.1935, 0.2101, 0.1876]], "relaxed_in": "r²SCAN+U (U = 1.7 eV on Mn)", "starting_structure": "a measured one from the Crystallography Open Database"}, "ground_state": {"method": "r²SCAN+U", "program": "dft", "energy_above_hull_meV_per_atom": 13}, "notes_on_the_results": {"notes": ["By their coarse meshes of k-points, the list's energies can be several meV off.", "Another structure of this formula, a measured one (COD 9009835) in space group P4_2/nbc, lies 10 meV per atom below the crystal.", "Spins are parallel out to 6.16 Å, and opposed in all of the Mn–Mn pairs at 6.39 Å and in all at 6.60 Å. The spins form alternating (100) layers, 3.7 Å apart.", "This is the lowest state found from 11 collinear starts. The list's distances and energies, per Mn, are from rougher runs with fewer k-points, on the structure relaxed from parallel spins. With the full k-points, and relaxed only where that promised a gain, this state lies 2.0 meV per Mn below parallel spins. Relaxing this order promised next to no gain, so its structure is the one to which the parallel start relaxed. The list leaves out further states, from −0.9 up."]}}